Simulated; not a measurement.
{"formula": "ScPuO3", "space_group": "Pnma", "property": "relaxed structure and formation energy", "method": {"name": "r²SCAN+U (U = 1 eV on Pu)", "program": "dft", "known_error": "On 18 oxides and halides of Np and Pu in our tests, each left out of the fit of its elements' energies, it missed measured formation enthalpies by 0.04 eV per atom on average, but, partly against estimated enthalpies, it put some halides 0.05 to 0.27 too low."}, "notes": ["A learned potential took the relaxation's first steps, and DFT finished it. No distortion of lower symmetry was looked for, except any that an order of spins or orbitals brings, so the crystal may be unstable against one.", "The values with spin–orbit coupling rest on a further run, with no atom moved and the spins started along c. All the others leave it out.", "The hull is built from a list of measured and predicted phases of these elements, in the same method. Most of those were relaxed by a learned potential and then loosely by DFT, which in a few left the potential's cell as it was.", "The energies of the metals with a U, and of O₂, F₂ and Cl₂, each have a shift that is fitted to measured formation enthalpies.", "The density takes Pu's mass number as 244.", "A label such as O1 counts that element's sites, in the structure's order.", "The formation energy is relative to hcp Sc (ferromagnetic in r²SCAN, unlike the real metal; the moments lower that metal by about 40 meV per Sc atom), Pu's fitted energy and O₂'s fitted energy.", "Our list of phases has no other structure of this formula, so none was compared.", "The moments on plutonium are the spins alone, without the orbital moment, which opposes the spin and is usually as large or larger. The real moments on plutonium, and their order, may be quite different, or they may vanish. With five 5f electrons plutonium's real moment is about 1 μB at most, and with six it is zero, so a larger spin here doesn't mean a larger real moment.", "Plutonium has no stable isotope, so this crystal is radioactive.", "The formation energy isn't corrected for spin–orbit coupling.", "In our tests on NpO₂ and PuO₂, the gap in r²SCAN+U was 0.9 to 1.4 eV too narrow (against the measured gaps in McCleskey et al., J. Appl. Phys. 113, 013515, 2013).", "With spin–orbit coupling a gap in r²SCAN+U is usually too narrow, so it needn't be nearer the real one than the gap without.", "r²SCAN+U can choose the wrong magnetic order, or give one to a crystal that really has none."], "caution": "Some of these results are doubtful; see the notes after them.", "structure": {"cell": {"a": 5.788, "b": 7.963, "c": 5.612}, "sites": [["Sc", "4a", 0, 0, 0], ["Pu", "4c", 0.0493, 0.25, 0.491], ["O", "4c", 0.4622, 0.25, 0.6044], ["O", "8d", 0.1925, 0.5517, 0.6915]], "relaxed_in": "r²SCAN+U (U = 1 eV on Pu)", "before_relaxation": {"source": "a calculated one from the Open Quantum Materials Database", "space_group": "Pnma", "cell": {"a": 5.801, "b": 7.96, "c": 5.597}, "sites": [["Sc", "4a", 0, 0, 0], ["Pu", "4c", 0.054, 0.25, 0.4885], ["O", "4c", 0.4636, 0.25, 0.6053], ["O", "8d", 0.1958, 0.5531, 0.694]]}}, "values": {"formation_energy_eV_per_atom": -3.731, "energy_above_hull_meV_per_atom": 0, "band_gap_eV": 1.67, "gap_is_direct": false, "least_direct_gap_eV": 1.69, "density_g_per_cm3": 8.65, "volume_Å3_per_atom": 12.93, "magnetic_order": "antiferromagnetic", "kind_of_order_is_decided_in_this_method": true, "net_moment_μB_per_formula_unit": 0.0, "band_gap_with_spin_orbit_eV": 1.49, "dimensions_of_bonding": 3, "is_polar": false, "nearest_neighbours_Å": {"Sc–O": 2.09, "Pu–O": 2.33}, "neighbours": {"Sc": "6 O (2 at 2.09, 2 at 2.10 and 2 at 2.12 Å) [ScO₆ octahedron]", "Pu": "8 O at 2.33 to 2.78 Å [2 more O at 3.38 to 3.46 Å]", "O1": "2 Sc at 2.09 Å (145° apart) and 2 Pu at 2.33 and 2.47 Å", "O2": "2 Sc at 2.10 and 2.12 Å (146° apart) and 3 Pu (1 at 2.35, 1 at 2.75 and 1 at 2.78 Å)"}, "shortest_distances_of_other_pairs_Å": {"Sc–Pu": 3.28, "Pu–Pu": 3.96, "Sc–Sc": 3.98}, "lowest_mixture_of_other_formulas": [{"formula": "Pu2O3", "space_group": "Ia-3", "share_of_atoms": 0.5, "formation_energy_eV_per_atom": -3.512, "structure_is_from": "the Materials Project"}, {"formula": "Sc2O3", "space_group": "Ia-3", "share_of_atoms": 0.5, "formation_energy_eV_per_atom": -3.946, "structure_is_from": "the Materials Project"}], "energy_above_that_mixture_meV_per_atom": -2}, "notes_on_the_results": {"notes": ["Through its 6 O, Sc shares faces with 2 Pu, edges with 4 Pu, and corners with 6 Sc (Sc–O–Sc 145 to 146°) and 2 Pu. Through its 8 O, Pu shares faces with 2 Sc, edges with 4 Sc and 4 Pu, and corners with 2 Sc and 6 Pu.", "The relaxed crystal is itself among the listed phases, one built by analogy with a form of CeScO₃.", "Occupations of the f shells' natural orbitals, out of 1 for each spin, with U = 1 eV on Pu: Pu, majority 0.99 × 4, 0.98, 0.07, 0.05 and minority 0.05, 0.04, 0.03, 0.02 × 3, 0.01. These 5f orbitals are found without spin–orbit coupling, which would mix them, so the real states are combinations of them.", "The electrons with a U may settle in several states, and this is the lowest that a search found in this cell.", "The band gap is indirect, from the zone-boundary point k = (0.5, 0, 0) to Γ. The least direct gap lies at Γ. Here k is in the reciprocal axes of the conventional cell."]}, "run_times": {"relaxation_and_ground_state": ["The learned potential PET-OMat, first guess at the structure, which DFT may not use (20 atoms): 13 s on 4 vCPUs (AMD EPYC).", "r²SCAN+U single point, 10 runs (20 atoms, spin-polarised): from 28 s to 94 s (both of those: 36 k-points, light settings) on 4 vCPUs, summing to 9.1 min.", "r²SCAN+U single point, 12 runs (spin-polarised): from 20 s (40 atoms, 18 k-points, light settings) to 97 s (20 atoms, 150 k-points) on 16 vCPUs, summing to 8.5 min.", "r²SCAN+U search for the lowest filling of the orbitals, 2 runs (20 atoms, 12 k-points, spin-polarised, light settings): 18 s to 3.6 min each on 4 vCPUs.", "r²SCAN+U relaxation (20 atoms, 36 k-points, spin-polarised, 9 steps): 1.8 min on 16 vCPUs (Intel Xeon).", "r²SCAN+U single point with band energies, 2 runs (20 atoms, 150 k-points, spin-polarised): 71 s (bands at 14 k-points) and 98 s (bands at 73 k-points) on 16 vCPUs (Intel Xeon).", "r²SCAN+U single point with band energies (20 atoms, 24 k-points, bands at 14 k-points, spin-polarised): 1.7 min on 4 vCPUs (Intel Xeon).", "r²SCAN+U+SOC single point with band energies, 2 runs (20 atoms, 24 k-points): 4.1 min (bands at 14 k-points) and 13 min (with a search for the band edges over many further k-points) on 16 vCPUs (Intel Xeon).", "Together these used 9.0 vCPU-hours."]}}